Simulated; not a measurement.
{"formula": "CsUI6", "space_group": "R-3", "property": "electric field gradients and quadrupole couplings", "method": {"name": "r²SCAN+U (U = 1 eV on uranium)", "program": "dft", "known_error": "In our tests on 74 crystals, none a known magnet or with a U, 83 quadrupole couplings lay typically 10% from the measured ones, but small ones can be far off, and in four salts with nearly degenerate d orbitals Fe's Mössbauer splittings were mostly 1.6 to 3 times too large."}, "notes": ["The gradients are for atoms at rest. Vzz is the tensor's principal value of largest size. A coupling is the size of eQVzz/h, for the isotope's tabulated quadrupole moment Q (Stone, IAEA, INDC(NDS)-0833, 2021).", "Spin–orbit coupling is left out, which can move the gradients at and beside U and I. In our tests it moved some heavy elements' by next to nothing, and Bi's in Bi₂Se₃ by over half.", "The gradients are those of the magnetic state, whose order, uneven filling of the orbitals or slight distortion can give a site a gradient or an asymmetry that the structure's symmetry forbids. Where it makes a site's atoms differ, the largest is given. An NQR line leaves out the hyperfine field of that order, which would split it.", "The remaining notes are on the crystal's structure and ground state.", "The ground state's moments on uranium are the spins alone, without the orbital moments that spin–orbit coupling brings. The real moments on uranium, and their order, may be quite different, or they may vanish.", "In our tests on UO₂, CeO₂ and CeF₃, the gap in r²SCAN+U was about 1 to 3 eV too narrow (against the measured gaps in Chen and Kaltsoyannis, J. Phys. Chem. C 126, 11426, 2022; Lukens et al., Chemical Science, 2023; and Itoh et al., Journal of Luminescence, 2009).", "With spin–orbit coupling a gap in r²SCAN+U is usually too narrow, so it needn't be nearer the real one than the gap without.", "r²SCAN+U can choose the wrong magnetic order, or give one to a crystal that really has none."], "caution": "The crystal's structure or ground state is in some doubt; see the notes after the results.", "values": {"sites": {"Cs": {"Vzz_1e21_V_per_m2": -2.41, "asymmetry": 0.01, "isotope": "133Cs", "quadrupole_coupling_size_MHz": 0.2, "highest_NQR_line_MHz": 0.043}, "U": {"Vzz_1e21_V_per_m2": null}, "I": {"Vzz_1e21_V_per_m2": 19.7, "asymmetry": 0.24, "Vzz_axis": "towards a neighbouring U", "isotope": "127I", "quadrupole_coupling_size_MHz": 327, "highest_NQR_line_MHz": 97.1}}}, "structure": {"cell": {"a": 11.429, "c": 10.182}, "sites": [["Cs", "3a", 0, 0, 0], ["U", "3b", 0, 0, 0.5], ["I", "18f", 0.0556, 0.2312, 0.6679]], "relaxed_in": "r²SCAN+U (U = 1 eV on uranium)", "starting_structure": "a calculated one from the Alexandria database"}, "ground_state": {"method": "r²SCAN+U", "program": "dft", "energy_above_hull_meV_per_atom": 18, "magnetic_order": "antiferromagnetic"}, "notes_on_the_results": {"notes": ["In 10²¹ V/m², Vzz comes out as +1.16 (asymmetry 0.18) at U. That isn't given as a value, since the f shell may be partly filled, and this calculation can't be relied on for which of its orbitals are filled.", "By Löwdin's projections, I's p orbital along the axis of Vzz holds 1.60 electrons, and the two across it 1.78 each on average. These counts move charge from anions to cations, so they compare only between sites with like neighbours, and to about 0.03 electron. In our tests an imbalance of under 0.2 electron followed the gradient poorly.", "The remaining notes are on the crystal's structure and ground state.", "The crystal's relaxation began in space group C2/m with 8 atoms in the primitive cell, and didn't keep that symmetry, though it ended within 0.03 Å of some that it had lacked.", "The electrons with a U may settle in several states, and this is the lowest that a search found in this cell. An order of f orbitals can distort a crystal far more here than it really does."]}, "run_times": {"this_property": ["r²SCAN+U single point with electric field gradients (16 atoms, 48 k-points, spin-polarised): 42 s on 16 vCPUs (AMD EPYC).", "r²SCAN+U single point (16 atoms, 48 k-points, spin-polarised): 70 s on 16 vCPUs (Intel Xeon).", "Together these used 30 vCPU-minutes."]}}